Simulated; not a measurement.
{"formula": "KIO4", "space_group": "I4_1/a", "property": "relaxed structure and ground state", "method": {"name": "BLYP", "program": "dft", "in_general": "The crystal is relaxed with density functional theory in a plane-wave PAW code, using BLYP, a GGA functional, with spin. DFT starts from a learned potential's guess (PET-MAD or PET-OMat) where that lies near the starting structure, and from the starting structure too where the guess goes far. A few collinear magnetic orders are tried wherever a moment survives, and the relaxation keeps the starting symmetry unless such an order lowers it. All this is at 0 K, for perfectly ordered crystals, without zero-point energy, spin–orbit coupling, a Hubbard U or long-range dispersion forces."}, "values": {"volume_Å3_per_atom": 19.49, "density_g_per_cm3": 3.27, "formation_energy_eV_per_atom": -0.623, "band_gap_eV": 2.22, "least_direct_gap_eV": 2.25, "magnetic_order": "none"}, "structure": {"origin_choice": 2, "cell": {"a": 5.938, "c": 13.265}, "sites": [["K", "4a", 0, 0.25, 0.125], ["I", "4b", 0, 0.25, 0.625], ["O", "16f", 0.1253, 0.03, 0.7013]], "relaxed_in": "BLYP", "starting_structure": "a calculated one from the Materials Project", "before_relaxation": {"space_group": "I4_1/a", "origin_choice": 2, "cell": {"a": 5.732, "c": 12.448}, "sites": [["K", "4a", 0, 0.25, 0.125], ["I", "4b", 0, 0.25, 0.625], ["O", "16f", 0.1337, 0.0309, 0.7048]]}}, "notes_on_the_results": {"notes": ["Relaxed KIO₄: space group I4_1/a, 12 atoms in the primitive cell, 19.49 Å³ per atom, 3.27 g/cm³", "Neighbours: K has 8 O (4 at 2.94 and 4 at 2.96 Å) [KO₈ triangular dodecahedron]. I has 4 O at 1.81 Å [IO₄ tetrahedron]. O has 1 I at 1.81 Å and 2 K at 2.94 and 2.96 Å.", "Formation energy: −0.623 eV per atom, from bcc K (space group Im-3m), solid I₂ (space group Cmce) and O₂ molecules.", "Magnetism: no moments survive from a start with parallel spins.", "Band gap (BLYP): 2.22 eV, indirect, from a point near k = (0.18, 0.27, 0.01) to Γ. The least direct gap is 2.25 eV, at Γ. Here k is in the reciprocal axes of the conventional cell."]}, "run_times": {"this_calculation": ["BLYP single point, 2 runs (12 atoms): 7 s (200 k-points) and 16 s (4×4×4 k-mesh, spin-polarised) on 4 vCPUs (Intel Xeon).", "BLYP relaxation (12 atoms, 4×4×4 k-mesh, 10 steps): 47 s on 4 vCPUs (Intel Xeon).", "BLYP single point with band energies, 2 runs (12 atoms, 36 k-points): 3 s (bands at 18 k-points) and 10 s (bands at 63 k-points) on 4 vCPUs.", "Together these used 5.5 vCPU-minutes."]}}